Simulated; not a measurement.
{"formula": "S", "space_group": "R-3", "property": "sound speeds, the Debye temperature, and rough estimates of the thermal conductivity", "method": {"name": "Christoffel's equation for sound, starting from the crystal as relaxed in SCAN", "program": "VASP 6.6.1", "in_general": "The elastic constants, from strained cells in the ground state's own method, give the speeds and the Debye temperature. Cahill's model gives the conductivity of a glass, and Slack's formula a rough one for the crystal, with no scattering calculated and the anharmonicity guessed from Poisson's ratio. In our test on 51 measured crystals, with r²SCAN's elastic constants, Slack's was typically off by a factor of 2.6, either way. The ground state's own program gives the stresses. Our own scripts fit the elastic constants to them, and apply the published formulas."}, "structure": {"cell": {"a": 10.825, "c": 4.337}, "sites": [["S", "18f", 0.0418, 0.1895, 0.1023]], "relaxed_in": "SCAN", "starting_structure": "a measured one from the Crystallography Open Database"}, "values": {"longitudinal_sound_speed_of_a_polycrystal_in_km/s": null, "shear_sound_speed_of_a_polycrystal_in_km/s": null, "Debye_mean_of_the_sound_speeds_in_km/s": null, "highest_sound_speed_in_any_direction_in_km/s": null, "lowest_sound_speed_in_any_direction_in_km/s": null, "acoustic_impedance_of_a_polycrystal_in_MRayl": null, "Debye_temperature_from_the_elastic_constants_in_K": null, "least_lattice_thermal_conductivity_at_300_K_by_Cahill's_model_in_W/(m_K)": null, "lattice_thermal_conductivity_at_300_K_by_Slack's_formula_in_W/(m_K)": null}, "notes_on_the_results": {"notes": ["Sound, from the elastic constants by VASP's SCAN: not settled. Two cells with opposite strains lie on average 0.06 meV per atom lower than they would if their stress were linear in the strain, so the stresses give no reliable elastic constants. That happens where the atoms are about to shift off their places, and any strain of that kind tips them."]}, "run_times": {"this_calculation": ["The learned potential PET-OMat, finite-difference Hessian to precondition DFT's relaxation, 5 runs (6 atoms): 12 to 13 s each on 4 vCPUs (AMD EPYC), summing to 64 s.", "VASP, SCAN relaxation in a fixed cell for the elastic constants, 4 runs (6 atoms, 135 k-points, 8 steps): 4.2 to 5.8 min each on 16 vCPUs (AMD EPYC), summing to 19 min.", "VASP, SCAN relaxation in a fixed cell for the elastic constants (6 atoms, 135 k-points, 2 steps): 73 s on 4 vCPUs (AMD EPYC).", "Together these used 5.3 vCPU-hours."]}}